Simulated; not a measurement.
{"formula": "SrMgGe", "space_group": "Pnma", "property": "point defect", "of": {"defect": "interstitial Sr"}, "method": {"name": "HSE06 supercell at one k-point, with the atoms held where r²SCAN left them after a search in PBEsol, and corrected for its size", "program": "VASP 6.6.1, with our DFT code for the band gap and the permittivities, our DFT code for the step to the valence-band top, and pydefect 0.10.1 for the correction", "known_error": "This sort of defect wasn't checked systematically, but donors' levels deeper than 0.1 eV were 0.3 eV from measured ones on average, and anion vacancies' 0.5 eV. Any check of this hybrid's levels against measurement, here or in the notes, used r²SCAN's step from the supercell's highest filled level to the valence-band top. None was repeated with the hybrid's own step, which is used here. That step is calculated in our DFT code, and is taken to be the same in VASP."}, "notes": ["Charges from +2 to 0 were calculated, in a supercell of 48 atoms whose images lie 11.6 Å apart. There, at one mean-value k-point, away from Γ, VASP relaxed nine defect structures with PBEsol, and then, with r²SCAN, the best at each charge that the defect held. A relaxation stops, often at its first step in the second functional, once it is predicted to gain under 4 meV more in the first or 8 meV in the second, and that gain is counted. One that runs out of steps may have up to 50 meV left. The size correction (after Kumagai and Oba) uses a static permittivity of 23 to 31 by axis, from our DFT code's perturbation theory with r²SCAN. That functional gives this crystal a direct gap of only 0.32 eV, so the permittivity is a rough one, from a coarse k-mesh that avoids the points of high symmetry.", "Only its likeliest places were calculated, so a lower one may have been missed. Only the nearest neighbours are listed, so longer bonds may be left out.", "A shallow level's depth isn't the hybrid's own, since the model takes its mass and permittivity from the study in r²SCAN.", "The remaining notes are on the crystal's structure and ground state.", "A real form can lie above another if it is made at high pressure or temperature. DFT can also misrank two forms, as r²SCAN puts rutile above anatase, and hcp Co above bcc."], "caution": "Some of these results are doubtful; see the notes after them.", "structure": {"cell": {"a": 7.842, "b": 4.605, "c": 8.567}, "sites": [["Sr", "4c", 0.0151, 0.25, 0.1834], ["Mg", "4c", 0.1413, 0.25, 0.5629], ["Ge", "4c", 0.2803, 0.25, 0.8914]], "relaxed_in": "r²SCAN", "starting_structure": "a calculated one from the Materials Project"}, "values": {"host_band_gap_eV": 0.39, "stable_charges": [2, 1, 0], "further_charges_may_be_stable": true, "transition_levels": [{"charges": "+2/+1", "above_valence_band_eV": 0.37, "below_conduction_band_eV": 0.02, "kind": "shallow donor"}, {"charges": "+1/0", "above_valence_band_eV": 0.39, "below_conduction_band_eV": 0.0, "kind": "shallow donor"}]}, "ground_state": {"method": "r²SCAN", "program": "our DFT code", "energy_above_hull_meV_per_atom": 11, "magnetic_order": "none"}, "notes_on_the_results": {"notes": ["VASP then ran HSE06 on two of the defect's structures and on the perfect cell, with the atoms held. Those are the states that were stable in r²SCAN or might become so, and the hybrid hasn't tested any other charge. The valence-band top is the perfect cell's highest level, moved by HSE06's own step from its k-point to the true top, and the gap of 0.4 eV is HSE06's by our DFT code. The step from the perfect cell's highest filled level to the valence-band top is 0.35 eV, by two HSE06 runs in our DFT code on r²SCAN's structures: the perfect supercell at its one k-point, and the crystal's own cell on a k-mesh. Having only one k-point shifts that level, usually downwards through the exact exchange, and counting the step from it cancels that error.", "As the Fermi level rises through the gap, the defect's charge goes from +2 to +1, then 0. (+2/+1) is shallow: no deeper state of its electron was found, and a hydrogen-like model with a calculated band mass of 0.3 free-electron masses binds it by roughly 0.023 eV. (+1/0) is shallow: no deeper state of its electron was found, and a hydrogen-like model with a calculated band mass of 0.3 free-electron masses binds it by under 0.01 eV. No negative state was found to be stable in the gap.", "At a charge of +2, it has 4 Ge at 3.01 to 3.07 Å, 3 Mg at 3.44 to 3.56 Å and 5 Sr at 3.58 to 3.65 Å, and one Mg atom has moved 3.5 Å away from it.", "In HSE06 some of the charge is in a band at a charge of +1, so that state is left out.", "Where this defect's charge is +2, an atom has left its site, or a carrier lies some way off, so the defect has no clear centre. The size correction's point charge is then put at whichever of several places, among the defect's parts, makes the correction largest. One point charge describes so extended a defect only roughly, so that energy and its levels are less sure.", "No run was made at a negative charge, since the search stops where PBEsol shows no level of the defect's own for more electrons, so such a state isn't ruled out. At a charge of +2, two of the structures began with this Sr exchanged with a nearby Mg. Low-lying results were relaxed at neighbouring charges too. The promising ones were relaxed with r²SCAN too, and were to count only where they lay over 0.05 eV below the best other structure. In VASP's runs with r²SCAN, those led to a lower structure than the rest of the search did, by 0.59 eV at +2. At +2 this Sr has taken the place of one Mg, and lies 0.18 Å from that site. So the defect is there really Sr on Mg's site, with an interstitial Mg 3.44 Å away. At +2 that Mg has 1 Mg at 2.60 Å, 4 Ge at 2.70 to 3.01 Å and 4 Sr at 2.94 to 3.44 Å. No barrier between the forms was calculated, so a higher one may persist, with other levels. With a shallow or a trapped carrier, the defect keeps the form that it has at the charge which binds that carrier. The distortions that might trap a carrier at +2 were sought only on the Sr and the atoms nearest it, which needn't include the displaced Mg. Once this Sr has the site of one Mg, and that atom lies about 3.7 Å away or more, the two are taken as separate defects, and aren't counted here. Those may together cost less.", "These further numbers aren't settled. A state at a charge of +1 isn't counted, since some of the charge is in a band. If it is counted, then by HSE06's own states, at +2 and +1, (+2/+1) lies 0.06 eV below the conduction-band bottom. The energy of so spread an electron depends on the cell. At its one k-point, the perfect crystal's lowest empty level lies 0.31 eV above the conduction-band bottom, and the electron gains up to 0.11 eV by exchange with itself.", "The remaining notes are on the crystal's structure and ground state.", "The crystal lies 11 meV per atom above another structure of this formula, one built by analogy with a form of BaMgGe, in space group P4/nmm.", "In r²SCAN, a gap as narrow as this crystal's is often half the real one, or less."]}, "run_times": {"this_property": ["Our DFT code, r²SCAN single point (12 atoms, 45 k-points): 9 s on 4 vCPUs (AMD EPYC).", "Our DFT code, HSE06 single point with band energies (12 atoms, 54 k-points, bands at 4 k-points): 85 s on 16 vCPUs (AMD EPYC).", "Our DFT code, r²SCAN single point with band energies (12 atoms, 72 k-points, bands at 4 k-points): 10 s on 4 vCPUs (AMD EPYC).", "Our DFT code, r²SCAN DFPT permittivity and Born charges with their ground state (12 atoms, 45 k-points): 1.7 min on 16 vCPUs (AMD EPYC).", "Our DFT code, r²SCAN DFPT Γ-point phonons with their ground state (12 atoms, 45 k-points): 11 min on 16 vCPUs (AMD EPYC).", "pydefect, finite-size charge corrections, 11 runs: 2 to 4 s each on 4 vCPUs, summing to 30 s.", "Our DFT code, HSE06 single point of the perfect supercell for the step to the valence-band top (48 atoms, 1 k-point): 7 s on 16 vCPUs (Intel Xeon).", "Our DFT code, HSE06 single point with band edges for the step to the valence-band top (12 atoms, 72 k-points): 10 s on 16 vCPUs (Intel Xeon).", "Its runs, timed or not, include those on the perfect crystal, and the semilocal search for the defect's structures."]}}